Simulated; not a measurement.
{"formula": "Ca2P2S6", "space_group": "P2_1/c", "property": "point defect", "of": {"defect": "Cl on S's site", "site": ["S", "4e", 0.0797, 0.1937, 0.9324]}, "method": {"name": "DD-RSH-CAM supercell at one k-point, with the atoms held where r²SCAN left them after a search in PBEsol, and corrected for its size", "program": "VASP 6.6.1, with our DFT code for the band gap and the permittivities, and pydefect 0.10.1 for the correction", "known_error": "Seventeen donors' levels were 0.19 eV from measured ones on average, but the six deeper than 0.1 eV were 0.4 off and the worst 1.7."}, "notes": ["Only the nearest neighbours are listed, so longer bonds may be left out.", "The remaining notes are on the crystal's structure and ground state.", "The gap in r²SCAN is typically 20 to 30% too narrow, by our tests."], "caution": "Some of these results are doubtful; see the notes after them.", "structure": {"cell": {"a": 6.575, "b": 7.316, "c": 11.135, "beta": 124.07}, "sites": [["Ca", "4e", 0.2134, 0.1193, 0.2525], ["P", "4e", 0.1351, 0.6087, 0.0659], ["S", "4e", 0.0797, 0.1937, 0.9324], ["S", "4e", 0.2748, 0.6933, 0.9531], ["S", "4e", 0.3832, 0.0067, 0.7592]], "relaxed_in": "r²SCAN", "starting_structure": "a calculated one from the Materials Project"}, "values": {"host_band_gap_eV": 4.93, "stable_charges": null, "transition_levels": [{"charges": "+1/-1", "above_valence_band_eV": 2.51, "below_conduction_band_eV": 2.42}, {"charges": "-1/-3", "above_valence_band_eV": null, "below_conduction_band_eV": null}]}, "ground_state": {"method": "r²SCAN", "program": "our DFT code", "energy_above_hull_meV_per_atom": 0, "magnetic_order": "none"}, "notes_on_the_results": {"notes": ["Charges from +1 to −3 were calculated, in a supercell of 60 atoms whose images lie 9.8 Å apart. There, at one mean-value k-point, away from Γ, VASP relaxed 17 defect structures with PBEsol, and then, with r²SCAN, the best at each charge that the defect held. A relaxation stops, often at its first step in the second functional, once it is predicted to gain under 4 meV more in the first or 8 meV in the second, and that gain is counted. One that runs out of steps may have up to 50 meV left. The size correction (after Kumagai and Oba) uses a static permittivity of 8.8 to 11.6 by axis. Of three sites it is on the one that is lowest at a charge of +1, by 0.01 and 0.04 eV in PBEsol. Its other charges were started only there, and on another site its levels may differ.", "VASP then ran DD-RSH-CAM on six of the defect's structures and on the perfect cell, with the atoms held. Those are the states that were stable in r²SCAN or might become so, and the hybrid hasn't tested any other charge. The valence-band top is the perfect cell's highest level, moved by r²SCAN's step from its k-point to the true top, and the gap of 4.9 eV is DD-RSH-CAM's by our DFT code. DD-RSH-CAM's share of exact exchange falls from 100% at short range to 20% at long range, which is the inverse of the crystal's electronic permittivity, and is half way between at 0.4 Å.", "The study in r²SCAN has these doubts. At a charge of −3, but for the move of the conduction-band bottom to HSE06's, electrons are bound hardly more deeply than in the perfect crystal, if at all, and may lie on the host. So that charge isn't counted. By this method a hole also traps itself in the perfect crystal, by 0.23 eV, so no more than the rest of its depth binds it to the defect. Whether a charge more negative than −1 is stable isn't known, since that turns on an energy that this method can't give. The hybrid ran only on its structures, so a level beside a charge of −3 isn't settled here either.", "As the Fermi level rises through the gap, the defect's charge seems to go from +1 to −1, then −3. (+1/−1) lies 2.51 eV above the valence-band top and 2.42 eV below the conduction-band bottom. It takes more than one electron at once, but there the charge 0 lies 0.07 eV higher, so near that a negative U isn't shown. (−1/−3) isn't settled, and came out 4.21 eV above the valence-band top and 0.72 eV below the conduction-band bottom. It takes more than one electron at once (negative U), and there the charge −2 lies 0.57 eV higher.", "Counting from the valence-band top, the study from r²SCAN's energies, in HSE06's gap of 4.2 eV, has (+1/0) unsettled at 1.92 eV; (0/−1) at 2.24 eV; (−1/−3) at 3.73 eV. That puts (0/−1) 1.98 eV and (−1/−3) 0.49 eV below HSE06's conduction-band bottom. That study's energy at a charge of 0 isn't plain r²SCAN's, whose self-interaction tends to spread a carrier. The trapped hole's energy is taken from its orbital, as calculated in the same structure without that carrier. Not all of that study's levels are settled.", "At a charge of +1, it has 1 P at 2.16 Å, where S had 1 P at 2.03 Å. At a charge of −1, it has 3 Ca at 2.72 to 3.01 Å, 1 P at 3.01 Å and 2 S at 3.11 to 3.27 Å, where S had 1 P at 2.03 Å and 2 Ca at 2.94 to 3.20 Å, and lies 0.8 Å off the site. At a charge of −3, it has 3 Ca at 2.73 to 3.03 Å, 1 P at 2.99 Å and 2 S at 3.09 to 3.24 Å, where S had 1 P at 2.03 Å and 2 Ca at 2.96 to 3.20 Å, and lies 0.9 Å off the site, and one S atom has moved 1.4 Å towards the defect's site.", "With self-interaction taken out, the study in r²SCAN traps a hole 2.24 eV from the valence-band top, at a charge of 0. Methods can differ by half an eV or more on such a carrier, even on one structure."]}, "run_times": {"this_property": ["Our DFT code, r²SCAN DFPT permittivity and Born charges with their ground state (20 atoms, 24 k-points, further k-points of its own for the field's response): 18 s on 16 vCPUs (AMD EPYC).", "Our DFT code, RPA@r²SCAN dielectric matrix at one q-point with its ground state (20 atoms, 2 k-points, 1,851 empty bands, 150 eV screening cutoff): 75 s on 16 vCPUs (AMD EPYC).", "Our DFT code, DD-RSH-CAM single point (20 atoms, 12 k-points): 67 s on 16 vCPUs (AMD EPYC).", "Our DFT code, DD-RSH-CAM's screened stand-in single point with band energies (20 atoms, 12 k-points, bands at 3 k-points): 1.8 min on 16 vCPUs (AMD EPYC).", "Our DFT code, r²SCAN single point (20 atoms, 24 k-points): 10 s on 4 vCPUs (AMD EPYC).", "Our DFT code, HSE06 single point with band energies (20 atoms, 12 k-points, bands at 3 k-points): 85 s on 16 vCPUs (AMD EPYC).", "Our DFT code, r²SCAN single point with band energies (20 atoms, 54 k-points, bands at 4 k-points): 8 s on 16 vCPUs (AMD EPYC).", "Our DFT code, r²SCAN DFPT Γ-point phonons, permittivity and Born charges with their ground state (20 atoms, 24 k-points, further k-points of its own for the field's response): 45 s on 16 vCPUs (AMD EPYC).", "pydefect, finite-size charge corrections, 49 runs: 2 to 3 s each on 4 vCPUs, summing to 1.7 min.", "Its runs, timed or not, include those on the perfect crystal, and the semilocal search for the defect's structures."]}}